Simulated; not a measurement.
{"formula": "BiZnO3", "space_group": "P-1", "property": "relaxed structure and formation energy", "method": {"name": "r²SCAN", "program": "dft", "known_error": "On oxides and halides in our tests, it missed measured formation enthalpies by 0.07 eV per atom and volumes by 1% on average. Its competing phases and elements may have used one too. Put on one zero, their energies agreed within 0.13 meV per atom in nine of ten, but about one magnetic run in fifty ended in another state."}, "notes": ["A learned potential took the relaxation's first steps, and DFT finished it. No distortion of lower symmetry was looked for, except any that an order of spins or orbitals brings, so the crystal may be unstable against one.", "The values with spin–orbit coupling rest on a further run, with no atom moved. All the others leave it out. In our tests on four compounds of Pb, formation energies lay 0.12 eV per atom below measured enthalpies on average without the coupling, and 0.03 below with it.", "The hull is built from a list of measured and predicted phases of these elements, in the same method. Most of those were relaxed by a learned potential and then loosely by DFT, which in a few left the potential's cell as it was.", "Without spin–orbit coupling, which lowers free atoms of Tl, Pb, Bi and Po, the cohesive energy is too high.", "A label such as Bi1 counts that element's sites, in the structure's order.", "The formation energy is relative to rhombohedral Bi, hcp Zn and O₂ molecules.", "The gap of an oxide of Zn, Cd, In or tetravalent Sn in r²SCAN is often half the real one."], "structure": {"cell": {"a": 5.495, "b": 5.685, "c": 7.997, "alpha": 91.88, "beta": 90.45, "gamma": 93.77}, "sites": [["Bi", "2i", 0.0096, 0.4442, 0.2133], ["Bi", "2i", 0.4919, 0.9465, 0.2765], ["Zn", "1a", 0, 0, 0], ["Zn", "1b", 0, 0, 0.5], ["Zn", "1e", 0.5, 0.5, 0], ["Zn", "1h", 0.5, 0.5, 0.5], ["O", "2i", 0.1114, 0.9082, 0.7275], ["O", "2i", 0.1657, 0.6957, 0.0391], ["O", "2i", 0.1938, 0.6559, 0.3975], ["O", "2i", 0.2814, 0.2384, 0.0989], ["O", "2i", 0.3395, 0.4503, 0.7558], ["O", "2i", 0.3434, 0.1665, 0.4741]], "relaxed_in": "r²SCAN", "before_relaxation": {"source": "a calculated one from the Alexandria database", "space_group": "P-1", "cell": {"a": 5.567, "b": 5.755, "c": 8.221, "alpha": 91.77, "beta": 91.4, "gamma": 94.04}, "sites": [["Bi", "2i", 0.0082, 0.4437, 0.2099], ["Bi", "2i", 0.4885, 0.9437, 0.2798], ["Zn", "1a", 0, 0, 0], ["Zn", "1b", 0, 0, 0.5], ["Zn", "1e", 0.5, 0.5, 0], ["Zn", "1h", 0.5, 0.5, 0.5], ["O", "2i", 0.1155, 0.9063, 0.7247], ["O", "2i", 0.1699, 0.696, 0.0383], ["O", "2i", 0.1987, 0.6557, 0.3942], ["O", "2i", 0.2795, 0.2331, 0.1013], ["O", "2i", 0.3403, 0.4407, 0.7619], ["O", "2i", 0.343, 0.1674, 0.476]]}}, "values": {"formation_energy_eV_per_atom": -1.244, "energy_above_hull_meV_per_atom": 70, "cohesive_energy_eV_per_atom": 3.7, "band_gap_eV": 1.27, "gap_is_direct": false, "least_direct_gap_eV": 1.47, "density_g_per_cm3": 8.59, "volume_Å3_per_atom": 12.46, "magnetic_order": "none", "formation_energy_with_spin_orbit_eV_per_atom": -1.152, "band_gap_with_spin_orbit_eV": 1.28, "least_direct_gap_with_spin_orbit_eV": 1.49, "dimensions_of_bonding": 3, "is_polar": false, "nearest_neighbours_Å": {"Zn–O": 2.01, "Bi–O": 2.06}, "neighbours": {"Bi1": "6 O at 2.06 to 2.32 Å [BiO₆ octahedron, uneven bonds, angles 75 to 118°]", "Bi2": "7 O (6 at 2.18 to 2.55 and 1 at 2.88 Å) [3 more O at 3.42 to 3.51 Å]", "Zn1 and Zn4": "6 O at 2.03 to 2.32 Å [ZnO₆ octahedron, uneven bonds, angles 74 to 106°]", "Zn2": "6 O (2 at 2.01, 2 at 2.07 and 2 at 2.41 Å) [ZnO₆ octahedron, uneven bonds, angles 84 to 96°]", "Zn3": "6 O (2 at 2.03, 2 at 2.14 and 2 at 2.23 Å) [ZnO₆ octahedron, angles 81 to 99°]", "O1": "2 Zn at 2.01 and 2.32 Å and 2 Bi at 2.14 and 2.28 Å", "O2": "2 Zn at 2.04 and 2.23 Å and 3 Bi (1 at 2.17, 1 at 2.32 and 1 at 2.88 Å)", "O3": "2 Bi at 2.08 and 2.47 Å and 2 Zn at 2.12 and 2.41 Å", "O4 and O5": "2 Zn at 2.03 to 2.25 Å and 2 Bi (1 at 2.06 to 2.15 and 1 at 2.50 to 2.55 Å)", "O6": "2 Zn at 2.03 and 2.07 Å and 2 Bi at 2.18 and 2.31 Å"}, "shortest_distances_of_other_pairs_Å": {"Bi–Zn": 3.0, "Bi–Bi": 3.49, "Zn–Zn": 3.82}, "lowest_mixture_of_other_formulas": [{"formula": "BiO2", "space_group": "C2/c", "share_of_atoms": 0.6, "formation_energy_eV_per_atom": -1.1, "structure_is_from": "the Materials Project"}, {"formula": "ZnO", "space_group": "P6_3mc", "share_of_atoms": 0.4, "formation_energy_eV_per_atom": -1.636, "structure_is_from": "the Materials Project"}], "energy_above_that_mixture_meV_per_atom": 70}, "notes_on_the_results": {"notes": ["Through its 6 O, Bi1 shares a face with 1 Zn, edges with 2 Bi and 2 Zn, and corners with 4 Bi (Bi–O–Bi 119 to 161°) and 5 Zn. Through its 7 O, Bi2 shares a face with 1 Zn, edges with 2 Bi and 4 Zn, and corners with 4 Bi and 3 Zn. Through its 6 O, each Zn shares faces with 0 to 2 Bi, edges with 0 to 6 Bi, and corners with 2 to 6 Bi and 6 Zn (Zn–O–Zn 128 to 146°).", "Another structure of this formula, one from the Materials Project in space group P2_1/c, lies 25 meV per atom above the crystal.", "No moments survive from a start with parallel spins.", "The band gap is indirect, from a point near k = (0.08, 0.05, −0.3) to a point near k = (−0.38, 0.1, 0.02). The least direct gap lies at a point near k = (0.17, 0.1, −0.27). Here k is in the reciprocal axes of the conventional cell."]}, "run_times": {"relaxation_and_ground_state": ["The learned potential PET-MAD, first guess at the structure, which DFT may not use (20 atoms): 11 s on 4 vCPUs (Intel Xeon).", "r²SCAN single point, 2 runs (20 atoms): 14 s (36 k-points, spin-polarised) and 16 s (150 k-points) on 16 vCPUs (AMD EPYC).", "r²SCAN single point (20 atoms, 24 k-points): 10 s on 4 vCPUs (AMD EPYC).", "r²SCAN relaxation (20 atoms, 36 k-points, 8 steps): 16 s on 16 vCPUs (AMD EPYC).", "r²SCAN single point with band energies, 3 runs (20 atoms, 36 k-points): from 12 s (bands at 83 k-points) to 16 s (bands at 144 k-points) on 16 vCPUs (AMD EPYC), summing to 40 s.", "r²SCAN+SOC single point with band energies (20 atoms, 24 k-points, bands at 15 k-points): 17 s on 16 vCPUs (AMD EPYC).", "Together these used 29 vCPU-minutes."]}}